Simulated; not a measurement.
{"formula": "KLaS2", "space_group": "P6_3/mmc", "property": "refractive index and optical absorption", "method": {"name": "r²SCAN+rVV10 by independent particles, moved to HSE06's gap, without excitons, local fields, phonons or spin–orbit coupling", "program": "dft", "known_error": "In our tests on 54 crystals with direct gaps over 1.2 eV, it missed the refractive index measured below the gap by 3% on average, while Abbe numbers were about a quarter too high, and absorption near the edge was often only half the measured."}, "notes": ["r²SCAN+rVV10 misplaces the f levels of La, so the transitions from or to them are unreliable.", "The onsets share the error of HSE06's gap. In our tests on 150 semiconductors to which it gave 1 to 4 eV, HSE06 missed the measured gap by 0.3 eV on average, and was up to about 1 eV too narrow in ionic ones.", "The remaining notes are on the crystal's structure and ground state.", "The gap in r²SCAN+rVV10 is typically 20 to 30% too narrow, by our tests."], "values": {"refractive_index_at_long_wavelengths": 2.13, "electronic_permittivity": 4.56, "refractive_index_at_589_nm": 2.24, "refractive_index_at_589_nm_by_polarisation": {"across c": 2.28, "along c": 2.15}, "birefringence_at_long_wavelengths": 0.11, "birefringence_at_589_nm": 0.133, "abbe_number": 15, "onset_of_direct_absorption_at_1_per_μm_eV": 3.73, "onset_above_band_gap_eV": 0.29, "onset_of_direct_absorption_at_10_per_μm_eV": 3.85, "direct_absorption_at_589_nm_per_μm": 0, "efficiency_of_an_ideal_solar_cell_0.5_μm_thick_by_direct_absorption_percent": 0.4}, "structure": {"cell": {"a": 4.257, "c": 14.67}, "sites": [["K", "2c", "1/3", "2/3", 0.25], ["La", "2a", 0, 0, 0], ["S", "4f", "1/3", "2/3", 0.6055]], "relaxed_in": "r²SCAN+rVV10", "starting_structure": "a calculated one from the Alexandria database"}, "ground_state": {"method": "r²SCAN+rVV10", "program": "dft", "energy_above_hull_meV_per_atom": 10, "magnetic_order": "none"}, "notes_on_the_results": {"notes": ["Every transition is moved up by 0.59 eV, which makes the least direct gap 3.72 eV, as in HSE06. The band gap in HSE06 is 3.44 eV, and without phonons nothing is absorbed between the two.", "The transition across r²SCAN+rVV10's least direct gap, at M, is weak: its Kane energy 2|p|²/m is 0.84 eV, as a mean over polarisations (0.00 across c and 2.5 along c). The first transition at that point whose mean Kane energy is 1 eV or more lies 0.05 eV higher.", "The polarisations' onsets lie close together: their spread, from where one reaches 1 per μm to where all do, is 0.04 eV.", "Up to 11 eV, the mean ε₂, smoothed by 0.1 eV, has peaks of 4.9 at 4.4 eV, 6.0 at 5.3 eV and 7.2 at 7.3 eV.", "The remaining notes are on the crystal's structure and ground state.", "The crystal lies 10 meV per atom above another structure of this formula, a measured one (COD 2105798) in space group R-3m."]}, "run_times": {"this_property": ["HSE06 single point with band energies (8 atoms, 54 k-points, bands at 3 k-points): 16 s on 16 vCPUs (Intel Xeon).", "r²SCAN+rVV10 single point with independent-particle optics (8 atoms, 98 k-points, 98 bands, k·p interpolation between the k-points): 63 s on 4 vCPUs (Intel Xeon).", "r²SCAN+rVV10 single point with independent-particle optics (8 atoms, 98 k-points, 1 k-point for the optics, 42 empty bands): 22 s on 4 vCPUs (Intel Xeon).", "Together these used 9.9 vCPU-minutes."]}}